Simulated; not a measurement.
{"series": "Ions by the loss of X from CX4, in the gas", "what_changes": "the ligand X", "about": "These values are gathered from the members' own records, and the series may have further members that aren't given here. A pair of members is compared in the methods that have both. The methods disagree on it if two put it in opposite orders, each by more than any stated margin, and it's otherwise too close to tell if one is within that margin. Signs are counted likewise. A percentage is null where the mean size is within the margin. Agreement between methods doesn't show that they're right.", "quantities": [{"quantity": "the threshold at 0 K of dissociative attachment, with the electron on what is lost, in eV", "methods_and_checks": ["A threshold is the least energy that an electron has to bring for the parts at rest, with no barrier or resonance calculated, and a negative one means that the step gives out energy. Single points in PySCF, in a triple-zeta basis with diffuse functions (quadruple zeta for CCSD(T)), on ωB97X-D3(BJ) structures, with a shared spin–orbit shift and, unless the value is vertical, zero-point energy. A member may never have been made. Each ion has the lowest form that any start reached. Other isomers weren't searched for, and may lie lower. Thresholds of attachment aren't checked against measurements."], "members": [{"member": "e⁻ + CH4 → CH3 + H⁻ (X = H)", "ωB97M-V": 3.69, "PBE0-D3(BJ)": 3.74, "r²SCAN-D4": 3.57, "B2GP-PLYP-D3(BJ)": 3.85, "CCSD(T)": 3.71}, {"member": "e⁻ + CF4 → CF3 + F⁻ (X = F)", "ωB97M-V": 2.26, "PBE0-D3(BJ)": 2.18, "r²SCAN-D4": 2.11, "B2GP-PLYP-D3(BJ)": 2.07, "CCSD(T)": 2.22}, {"member": "e⁻ + CCl4 → CCl3 + Cl⁻ (X = Cl)", "ωB97M-V": -0.66, "PBE0-D3(BJ)": -0.75, "r²SCAN-D4": -0.87, "B2GP-PLYP-D3(BJ)": -0.71, "CCSD(T)": -0.62}, {"member": "e⁻ + CI4 → CI3 + I⁻ (X = I)", "ωB97M-V": -1.38, "PBE0-D3(BJ)": -1.47, "r²SCAN-D4": -1.68, "B2GP-PLYP-D3(BJ)": -1.25, "CCSD(T)": -1.39}], "agreement": {"margin": 0.05, "all methods": {"on_each_member's_sign": {"agree": 4, "disagree": 0}, "on_each_pair's_order": {"agree": 6, "disagree": 0}}, "PBE0-D3(BJ) against ωB97M-V": {"on_each_member's_sign": {"agree": 4, "disagree": 0}, "on_each_pair's_order": {"agree": 6, "disagree": 0}, "mean_difference": -0.0525, "mean_absolute_difference_as_percent_of_the_mean_size": 3.9, "mean_absolute_difference_in_changes_between_members_as_percent_of_their_mean_size": 2.4}, "r²SCAN-D4 against ωB97M-V": {"on_each_member's_sign": {"agree": 4, "disagree": 0}, "on_each_pair's_order": {"agree": 6, "disagree": 0}, "mean_difference": -0.195, "mean_absolute_difference_as_percent_of_the_mean_size": 9.8, "mean_absolute_difference_in_changes_between_members_as_percent_of_their_mean_size": 3.3}, "B2GP-PLYP-D3(BJ) against ωB97M-V": {"on_each_member's_sign": {"agree": 4, "disagree": 0}, "on_each_pair's_order": {"agree": 6, "disagree": 0}, "mean_difference": 0.0125, "mean_absolute_difference_as_percent_of_the_mean_size": 6.6, "mean_absolute_difference_in_changes_between_members_as_percent_of_their_mean_size": 6.8}, "CCSD(T) against ωB97M-V": {"on_each_member's_sign": {"agree": 4, "disagree": 0}, "on_each_pair's_order": {"agree": 6, "disagree": 0}, "mean_difference": 0.0025, "mean_absolute_difference_as_percent_of_the_mean_size": 1.4, "mean_absolute_difference_in_changes_between_members_as_percent_of_their_mean_size": 1.5}}}, {"quantity": "the threshold at 0 K of dissociative ionisation, in eV", "methods_and_checks": ["A threshold is the least energy that an electron has to bring for the parts at rest, with no barrier or resonance calculated, and a negative one means that the step gives out energy. Single points in PySCF, in a triple-zeta basis with diffuse functions (quadruple zeta for CCSD(T)), on ωB97X-D3(BJ) structures, with a shared spin–orbit shift and, unless the value is vertical, zero-point energy. A member may never have been made. Each ion has the lowest form that any start reached. Other isomers weren't searched for, and may lie lower. The check that follows covers only the members that are marked as within it. On 16 measured thresholds of dissociative ionisation (of halomethanes, three hydrides and three carbonyls), ωB97M-V is off by a mean of 0.25 eV (2.1%), which passes the limit of 3% that was set beforehand, as do its trends."], "members": [{"member": "e⁻ + CH4 → CH3⁺ + H + 2 e⁻ (X = H)", "note": "It's within the check.", "ωB97M-V": 14.19, "PBE0-D3(BJ)": 14.32, "r²SCAN-D4": 14.4, "B2GP-PLYP-D3(BJ)": 14.14, "CCSD(T)": 14.24}, {"member": "e⁻ + CF4 → CF3⁺ + F + 2 e⁻ (X = F)", "note": "It's within the check.", "ωB97M-V": 14.51, "PBE0-D3(BJ)": 14.48, "r²SCAN-D4": 14.51, "B2GP-PLYP-D3(BJ)": 14.5, "CCSD(T)": 14.6}, {"member": "e⁻ + CI4 → CI3⁺ + I + 2 e⁻ (X = I)", "note": "It's within the check.", "ωB97M-V": 9.07, "PBE0-D3(BJ)": 8.99, "r²SCAN-D4": 8.76, "B2GP-PLYP-D3(BJ)": 9.01, "CCSD(T)": 9.01}], "agreement": {"margin": 0.05, "all methods": {"on_each_member's_sign": {"agree": 3, "disagree": 0}, "on_each_pair's_order": {"agree": 3, "disagree": 0}}, "PBE0-D3(BJ) against ωB97M-V": {"on_each_member's_sign": {"agree": 3, "disagree": 0}, "on_each_pair's_order": {"agree": 3, "disagree": 0}, "mean_difference": 0.00667, "mean_absolute_difference_as_percent_of_the_mean_size": 0.6, "mean_absolute_difference_in_changes_between_members_as_percent_of_their_mean_size": 3.9}, "r²SCAN-D4 against ωB97M-V": {"on_each_member's_sign": {"agree": 3, "disagree": 0}, "on_each_pair's_order": {"agree": 3, "disagree": 0}, "mean_difference": -0.0333, "mean_absolute_difference_as_percent_of_the_mean_size": 1.4, "mean_absolute_difference_in_changes_between_members_as_percent_of_their_mean_size": 9.6}, "B2GP-PLYP-D3(BJ) against ωB97M-V": {"on_each_member's_sign": {"agree": 3, "disagree": 0}, "on_each_pair's_order": {"agree": 3, "disagree": 0}, "mean_difference": -0.04, "mean_absolute_difference_as_percent_of_the_mean_size": 0.3, "mean_absolute_difference_in_changes_between_members_as_percent_of_their_mean_size": 0.9}, "CCSD(T) against ωB97M-V": {"on_each_member's_sign": {"agree": 3, "disagree": 0}, "on_each_pair's_order": {"agree": 3, "disagree": 0}, "mean_difference": 0.0267, "mean_absolute_difference_as_percent_of_the_mean_size": 0.5, "mean_absolute_difference_in_changes_between_members_as_percent_of_their_mean_size": 2.8}}}, {"quantity": "the threshold at 0 K of dissociative attachment, with the electron on what remains, in eV", "methods_and_checks": ["A threshold is the least energy that an electron has to bring for the parts at rest, with no barrier or resonance calculated, and a negative one means that the step gives out energy. Single points in PySCF, in a triple-zeta basis with diffuse functions (quadruple zeta for CCSD(T)), on ωB97X-D3(BJ) structures, with a shared spin–orbit shift and, unless the value is vertical, zero-point energy. A member may never have been made. Each ion has the lowest form that any start reached. Other isomers weren't searched for, and may lie lower. Thresholds of attachment aren't checked against measurements."], "members": [{"member": "e⁻ + CH4 → CH3⁻ + H (X = H)", "ωB97M-V": 4.4, "PBE0-D3(BJ)": 4.4, "r²SCAN-D4": 4.38, "B2GP-PLYP-D3(BJ)": 4.41, "CCSD(T)": 4.38}, {"member": "e⁻ + CF4 → CF3⁻ + F (X = F)", "ωB97M-V": 3.76, "PBE0-D3(BJ)": 3.9, "r²SCAN-D4": 3.89, "B2GP-PLYP-D3(BJ)": 3.77, "CCSD(T)": 3.8}, {"member": "e⁻ + CI4 → CI3⁻ + I (X = I)", "ωB97M-V": -0.83, "PBE0-D3(BJ)": -0.82, "r²SCAN-D4": -1.08, "B2GP-PLYP-D3(BJ)": -0.71, "CCSD(T)": -0.92}], "agreement": {"margin": 0.05, "all methods": {"on_each_member's_sign": {"agree": 3, "disagree": 0}, "on_each_pair's_order": {"agree": 3, "disagree": 0}}, "PBE0-D3(BJ) against ωB97M-V": {"on_each_member's_sign": {"agree": 3, "disagree": 0}, "on_each_pair's_order": {"agree": 3, "disagree": 0}, "mean_difference": 0.05, "mean_absolute_difference_as_percent_of_the_mean_size": 1.7, "mean_absolute_difference_in_changes_between_members_as_percent_of_their_mean_size": 2.7}, "r²SCAN-D4 against ωB97M-V": {"on_each_member's_sign": {"agree": 3, "disagree": 0}, "on_each_pair's_order": {"agree": 3, "disagree": 0}, "mean_difference": -0.0467, "mean_absolute_difference_as_percent_of_the_mean_size": 4.4, "mean_absolute_difference_in_changes_between_members_as_percent_of_their_mean_size": 7.3}, "B2GP-PLYP-D3(BJ) against ωB97M-V": {"on_each_member's_sign": {"agree": 3, "disagree": 0}, "on_each_pair's_order": {"agree": 3, "disagree": 0}, "mean_difference": 0.0467, "mean_absolute_difference_as_percent_of_the_mean_size": 1.6, "mean_absolute_difference_in_changes_between_members_as_percent_of_their_mean_size": 2.1}, "CCSD(T) against ωB97M-V": {"on_each_member's_sign": {"agree": 3, "disagree": 0}, "on_each_pair's_order": {"agree": 3, "disagree": 0}, "mean_difference": -0.0233, "mean_absolute_difference_as_percent_of_the_mean_size": 1.7, "mean_absolute_difference_in_changes_between_members_as_percent_of_their_mean_size": 2.5}}}]}